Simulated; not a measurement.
{"formula": "Mn3Si", "space_group": "Fm-3m", "property": "magnetic ground state among collinear orders", "method": {"name": "r²SCAN", "program": "dft", "known_error": "On metals of V to Ni other than oxides and halides in our tests, it told rightly whether a magnet has a net moment or is an antiferromagnet in 82 of 96, made strong magnets' net moments 14% too large on average, and gave moments to 13 of 22 that have no magnetic order."}, "notes": ["The moments are spins alone, and a site's is that within a sphere whose radius is about 0.4 of its atom's shortest bond.", "A label such as Mn1 counts that element's sites, in the structure's order.", "The polarisation is averaged over about 0.1 eV.", "A real form can lie above another if it is made at high pressure or temperature. DFT can also misrank two forms, as r²SCAN puts rutile above anatase, and hcp Co above bcc.", "r²SCAN can give a metal moments that are too large, or that the real one lacks, and can choose the wrong order.", "r²SCAN's large moments on Mn made several metals' volumes over 5% too large in our tests."], "caution": "Some of these results are doubtful; see the notes after them.", "structure": {"cell": {"a": 5.645}, "sites": [["Mn", "4a", 0, 0, 0], ["Mn", "8c", 0.25, 0.25, 0.25], ["Si", "4b", 0.5, 0.5, 0.5]], "relaxed_in": "r²SCAN", "starting_structure": "a measured one from the Crystallography Open Database"}, "values": {"magnetic_order": "ferrimagnetic", "kind_of_order_is_decided_in_this_method": true, "net_moment_μB_per_formula_unit": 1.0, "magnetisation_T": 0.26, "site_moments_μB": {"Mn1": 3.08, "Mn2": -1.09, "Si": 0.07}, "spin_polarisation_at_fermi_level_percent": 100, "whole_band_gap_of_the_insulating_spin_eV": 1.12, "list_of_orders": [{"order": "parallel spins on Mn1 with Mn2 opposed", "energy_meV_per_magnetic_atom": -109}, {"order": "spins opposed in half of the Mn1–Mn2 pairs at 2.41 Å and none of the Mn2–Mn2 pairs at 2.78 Å (0.6 to 2.9 μB on Mn)", "energy_meV_per_magnetic_atom": -74}, {"order": "spins opposed in 3/4 of the Mn1–Mn2 pairs at 2.41 Å and half of the Mn2–Mn2 pairs at 2.78 Å", "energy_meV_per_magnetic_atom": -60}, {"order": "parallel spins (0.7 to 1.6 μB on Mn)", "energy_meV_per_magnetic_atom": 0}]}, "measured": ["The measured magnetic order is antiferromagnetic, incommensurate, with k = (0.425, 0.425, 0.425), at low temperature (quoted by Pfleiderer et al., arXiv:cond-mat/0111048, 2001).", "The measured ordered moment of its Mn atoms is 1.72 μB, the larger of two Mn sites' moments, at a low temperature, by neutron diffraction, on a single crystal (Tomiyoshi and Watanabe, Journal of the Physical Society of Japan, 1975).", "A real order can be non-collinear, or repeat over a longer distance than any of the few arrangements that are calculated.", "An ordered moment that is measured by neutrons includes the orbital part, and in an antiferromagnet is lowered by zero-point fluctuations of the spins, while a calculated one is the spin within a sphere."], "ground_state": {"method": "r²SCAN", "program": "dft", "energy_above_hull_meV_per_atom": 80}, "notes_on_the_results": {"notes": ["By their coarse meshes of k-points, the list's energies can be several meV off.", "The crystal lies 80 meV per atom above another structure of this formula, one from our own calculations in space group I4/mmm.", "Spins are opposed in all of the Mn1–Mn2 pairs at 2.44 Å and in none of the Mn2–Mn2 pairs at 2.82 Å.", "This is the lowest state found from 14 collinear starts. The list's distances and energies, per Mn, are from rougher runs with fewer k-points, on the structure relaxed from parallel spins. The order that ends lowest has all of Mn1–Mn2 at 2.41 Å and none of Mn2–Mn2 at 2.78 Å opposed. With the two compared states relaxed and with the full k-points, this state lies 124 meV per Mn below the state that is the list's zero. The list leaves out further states, from −40 up.", "It is a half-metal, with its gap in the minority spin."]}}